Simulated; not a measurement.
{"fragment": "(CH3)3CNH2", "formula": "C4H11N", "covered_by": "CO*, 8 in the cell, or 7.9 a nm²", "face": "Ru(0001)", "about": "Part of a network of reactions for the thermal atomic layer deposition of Ru on itself. The slab was cut from the crystal at rev-vdW-DF2's lattice (a = 2.711, c = 4.276 Å), and is 6.4 Å thick, with its lowest 50% of atoms held. In rev-vdW-DF2's tests of this slab with Cl, CO and an adatom, a finer k-mesh than the energies' moved an energy of adsorption by up to 0.01 eV (0.5%), a wider cell (where the site was the same) by 0.01 eV (0.6%), and more held layers by 0.07 eV (3.3%), where the percentages are of those energies' mean size.", "method": "Plane-wave PAW DFT in our DFT code. rev-vdW-DF2 made the structures and vibrations, from starts that learned potentials proposed, and r²SCAN+rVV10, optB88-vdW and RPBE are single points on those structures. optB88-vdW is close kin to rev-vdW-DF2, so their agreement shows little. RPBE has no dispersion, so it binds large fragments too weakly, to the slab and to each other. A star marks what is adsorbed. Energies are electronic, with no zero-point energy unless they say so. PET-MAD ran with D3 dispersion. The slab is Ru64, with its lowest 32 atoms held, in a cell of 1.02 nm² by 25 Å, with a dipole correction. Its k-mesh is 2×2 shifted for structures and 3×3 shifted for energies, which are extrapolated from a Gaussian smearing of 0.2 eV. Each energy had a search for lower electronic states. rev-vdW-DF2's also tested for a magnet, and the other methods have spin only where it found one. In a bond or a structure the slab's atoms are marked (s) and the layer's (l), and z is from the slab's highest atom under the layer alone. Atoms count as bonded within 1.22 times the sum of their covalent radii plus 0.1 Å, and hollows of different stacking aren't told apart. Wavenumbers are with the slab held still, so by the reduced mass the stretch of a bond to one of its atoms is too low, by up to about half where that atom is much the lighter. The layer is held still too, so the stretch of a heavy atom's bond to one of its light atoms can be several times too low. The layer's copies are spectators, and whatever the equation names is added to them. Every structure has that same count, which stay whole on the slab but are arranged anew, and its energy is taken against the layer alone, as its own search arranged it, which needn't be the lowest way. What is added can squeeze the spectators into the rest of a small cell, which can cost more than on a wide face at this coverage. Only a metal atom that is added, bare or in a complex, may bond to spectators, and not if one of its ligands is their like. Any other bond to one counts as another species, and so as another step. Whether such a layer would form, or last at a process's temperature, isn't tested here.", "the_layer_alone_in_rev-vdW-DF2": {"copies_by_their_bonds": {"C to 1 Ru": 8}}, "known_errors": ["Against 9 binding energies of H, O and small molecules on Ru, Rh and Ir, derived from measurements, the mean absolute error was 0.33 eV (29% of the mean size) in rev-vdW-DF2, 0.49 (43%) in r²SCAN+rVV10, 0.33 (29%) in optB88-vdW and 0.29 (25%) in RPBE. In rev-vdW-DF2, all of them were too strong. RPBE's error is mostly that of NH₃ and two alkanes, which it binds too weakly or not at all. In rev-vdW-DF2, 7 differences between them of over 0.2 eV (0.61 on average) were 25% off, and 100% had the right sign. So rev-vdW-DF2 missed our pass mark (0.2 eV and 25%, with differences under 50% off and 85% right in sign). Trends between faces are barely tested. No measured case had a halogen, a precursor or a large ligand, or was on Mo or a compound.", "That check is of clean faces. Among spectators only two values were checked, water's binding among O on Ru and CO's barrier to burning among O on Rh (with 0.44 of a layer, against the measured 0.5), and the mean absolute error was 0.18 eV (20% of the mean size) in rev-vdW-DF2, 0.33 (37%) in r²SCAN+rVV10, 0.18 (21%) in optB88-vdW and 0.27 (30%) in RPBE. These are too few for a pass.", "A lower arrangement may exist. A fragment that is no step's reactant has seldom had such a start.", "Of 161 random states and tops on covered faces, a search twice as long from another seed found one lower by over 0.1 eV for 29 (18%), by 1.12 eV at most, and only a higher one for 25. It found one for 1 of the 2 that had none.", "In 14 random cases with no spin in the narrower cells, VASP's r²SCAN+rVV10 gave the saddles' heights over their two ends within 0.008 eV of this program's on average (1.0% of their mean size), and 0.04 eV at worst."], "search": "The learned potential PET-MAD relaxed 72 starts, and then 32 changes to the lowest. Another learned potential relaxed the lowest again. DFT relaxed 4 of the proposed structures.", "reaction": "(CH3)3CNH2(g) → (CH3)3CNH2*", "its_energy_eV": {"covered": {"rev-vdW-DF2": -2.01, "r²SCAN+rVV10": -2.16, "optB88-vdW": -1.87, "RPBE": 0.5, "range": "2.66 eV, 163% of their mean size (0.29 eV without RPBE)", "signs": "differ, but only by RPBE's"}, "clean": {"rev-vdW-DF2": -1.44, "r²SCAN+rVV10": -1.65, "optB88-vdW": -1.48, "RPBE": -0.3}}, "rise_from_the_clean_face_eV": {"rev-vdW-DF2": -0.57, "r²SCAN+rVV10": -0.51, "optB88-vdW": -0.39, "RPBE": 0.8, "range": "1.37 eV, 241% of their mean size (0.18 eV without RPBE)", "signs": "differ, but only by RPBE's"}, "in_rev-vdW-DF2": {"bonded": "N to 1 Ru", "bonded_on_the_clean_face": "N to 1 Ru", "bonds_to_the_slab_Å": {"N14–Ru(s)": [2.22]}, "own_bonds_Å": {"C1–C5": 1.54, "C5–C6": 1.52, "C5–C10": 1.52, "C5–N14": 1.5}, "bader_charge_e": 0.3, "bader_charges_e": {"C1": 0.01, "C5": 0.32, "C6": 0.01, "C10": 0.01, "N14": -1.0}, "work_function_eV": {"the_layer_alone": 6.34, "with_it": 5.56}, "wavenumbers_cm-1": "62 68 99 152 177 211 247 301 319 360 365 421 452 529 662 748 860 908 911 923 983 1009 1142 1152 1166 1274 1311 1332 1338 1373 1376 1376 1410 1430 1445 1456 1567 2690 2719 2944 2982 2984 3019 3025 3037 3039 3259 3305", "to_the_nearest_spectators_Å": ["H15–O(l) 1.98", "H16–O(l) 1.98", "H9–C(l) 2.71"], "structure_Å": "C1 0.00 0.00 4.59; H2 0.90 -0.62 4.70; H3 -0.88 -0.64 4.73; H4 0.00 0.77 5.38; C5 -0.04 0.67 3.20; C6 -1.30 1.50 3.06; H7 -1.34 2.30 3.81; H8 -2.21 0.89 3.14; H9 -1.31 2.01 2.07; C10 1.21 1.52 3.01; H11 1.14 2.07 2.03; H12 1.27 2.31 3.77; H13 2.13 0.93 3.02; N14 -0.05 -0.44 2.19; H15 0.77 -1.03 2.41; H16 -0.87 -1.02 2.41; Ru(s) -0.05 -0.35 -0.03; O(l) 2.61 -1.74 2.52; O(l) -2.71 -1.74 2.52; C(l) -2.74 4.30 1.84"}, "run_times": ["a search for a fragment's layers with the learned potential PET-MAD (104 atoms): 2,716 s on 16 vCPUs (AMD EPYC).", "anneals by molecular dynamics, and relaxations with a learned potential, and not DFT (80 atoms): 136 s on one shared H100.", "relaxations with a learned potential, and not DFT, 2 runs (80 to 96 atoms): 2 s each on one shared H100.", "rev-vdW-DF2 relaxation of a slab in our DFT code, 8 runs (80 to 96 atoms): 74 to 181 s each on 16 vCPUs (AMD EPYC, Intel Xeon).", "rev-vdW-DF2 single point on a slab in our DFT code, with a search for lower electronic states, 4 runs (80 to 96 atoms): 51 to 417 s each on 16 vCPUs (AMD EPYC, Intel Xeon).", "a search for a fragment's poses with the learned potential PET-MAD (80 atoms): 494 s on 16 vCPUs (AMD EPYC).", "a search for a fragment's poses among spectators with the learned potential PET-MAD (96 atoms): 675 s on 16 vCPUs (Intel Xeon).", "r²SCAN+rVV10 single point on a slab in our DFT code, with a search for lower electronic states, 2 runs (80 to 96 atoms): 245 to 405 s each on 16 vCPUs (AMD EPYC, Intel Xeon).", "optB88-vdW single point on a slab in our DFT code, with a search for lower electronic states, 2 runs (80 to 96 atoms): 61 to 77 s each on 16 vCPUs (AMD EPYC).", "RPBE single point on a slab in our DFT code, with a search for lower electronic states, 2 runs (80 to 96 atoms): 66 to 70 s each on 16 vCPUs (AMD EPYC).", "rev-vdW-DF2 force constants of an adsorbate by finite differences in our DFT code, 3 runs (96 atoms): 747 to 2,314 s each on 16 vCPUs (Intel Xeon)."]}